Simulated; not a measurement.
{"material": "amorphous Ge₃₇As₂₄Sb₈Te₃₁", "family": "selector and phase-change alloys", "design": {"base": "Ge", "second": "Sb", "second_percent": 8, "third": "Te", "third_percent": 31, "fourth": "As", "fourth_percent": 24}, "nominal_atomic_percent": {"As": 24.0, "Ge": 37.0, "Sb": 8.0, "Te": 31.0}, "method": "One cell of this glass, which learned potentials quenched from the melt and DFT then relaxed. One cell's values scatter about the glass's. The melts were cooled under a load, which was chosen to bring six trial glasses near their measured densities. So fast a quench leaves more disorder than a real glass has, and the composition may really crystallise or unmix. VASP then calculated the cells in r²SCAN+rVV10 at one k-point, without spin. A cell counts as relaxed if no force is over 0.15 eV/Å. A learned potential proposes how the ions follow a strain or a field, and directions in which it slides are pinned. That can leave one cell's modulus a fifth too high. The moduli are Voigt's averages, an upper bound. Neighbours are counted within 0.4 Å of the sum of their covalent radii but not across four-membered rings, and their means are over the atoms. The mean bond length averages each kind of bond's median. The formation energy is from the elements' crystals and molecules, whose runs had their own cutoff and k-meshes, with no correction. The electrons' responses are plain r²SCAN's. The spectrum is of independent electrons on a finer mesh, with the empty bands raised by HSE06's shift. Tauc's line is fitted where α is 100,000 to 400,000 per cm. The index is at 1550 nm, from that spectrum alone. The index leaves out the defects' absorption, below the Tauc gap or under 0.25 eV in r²SCAN. A nearly gapless cell's index can be a fifth from the others'.", "check_against_measurements": {"summary": "Against measurements on chalcogenide films and glasses, this method's mean error, and its root-mean-square error in a change, were: density 3% low and 4% (32 cases, and 1 with no value); Young's modulus 14% low and 20% (32 cases); index 7% high and 11% (18 cases); dielectric constant κ 4% high and 24% (8 cases, and 2 with no value); Tauc gap 22% low and 29% (27 cases). Over amorphous materials of all sorts, they were 1% high and 2% for 50 bond lengths, and 1% high and 13% for 53 coordination numbers. Between like materials the Tauc gap did no better than predicting no change. There were too few cases to judge dielectric constant κ. No formation energy or thermal conductivity was compared.", "properties": {"density": {"bar": "met", "least_change_taken_as_resolved": "10%"}, "Young's modulus": {"bar": "missed, with an error in a change of 20%, against a bar of 13% and 44% for predicting no change", "least_change_taken_as_resolved": "22%"}, "refractive index": {"bar": "missed, with an error in a change of 11%, against a bar of 3.5% and 22% for predicting no change", "least_change_taken_as_resolved": "13%"}, "mean bond length": {"bar": "missed, with an error in a change of 2.7% among films, against a bar of 2% and 22% for predicting no change", "least_change_taken_as_resolved": "4%"}, "mean coordination number": {"bar": "missed, with an error in a change of 13% (15% among films), against a bar of 10% and 69% for predicting no change", "least_change_taken_as_resolved": "17%"}}, "failed": {"Tauc gap, between like materials": "an error in a change of 29%, against a bar of 9% and 24% for predicting no change"}}, "atoms_in_the_cell": {"As": 24, "Ge": 37, "Sb": 8, "Te": 31}, "density_g_per_cm3": 5.424, "youngs_modulus_gpa": 40.602, "mean_coordination": 3.18, "mean_bond_length_angstrom": 2.633, "formation_energy_ev_per_atom": 0.088, "refractive_index": 5.011, "tauc_gap_ev": 0.304, "bulk_modulus_gpa": 27.875, "shear_modulus_gpa": 16.147, "hse06_gap_between_levels_at_gamma_ev": 0.562, "failures": ["It gave no response to a field. Its gap in r²SCAN is under 0.25 eV, which is too narrow for a finite field."], "structure_from_the_learned_potential": {"cubic_cell_side_angstrom": 14.261, "positions_angstrom": {"As": [[10.279, 10.129, 6.47], [14.213, 6.185, 11.393], [8.132, 13.76, 5.825], [5.547, 2.89, 13.404], [5.188, 10.65, 1.622], [4.126, 3.176, 9.51], [9.307, 2.242, 7.154], [13.249, 6.545, 14.195], [13.924, 7.368, 5.576], [6.003, 13.791, 13.481], [11.601, 11.863, 12.809], [7.335, 0.909, 10.096], [6.016, 0.315, 6.926], [11.095, 9.89, 0.01], [6.509, 13.186, 8.931], [10.195, 6.64, 7.107], [0.833, 1.735, 4.696], [4.013, 14.235, 12.061], [13.34, 10.039, 1.088], [6.921, 2.512, 7.796], [12.62, 11.444, 3.002], [1.468, 12.415, 4.218], [0.577, 6.633, 3.411], [3.275, 0.168, 1.214]], "Ge": [[11.347, 1.51, 13.872], [5.014, 5.283, 10.368], [2.762, 7.925, 3.288], [10.714, 10.246, 4.002], [1.586, 10.339, 8.529], [8.241, 14.167, 12.192], [1.502, 0.268, 2.884], [1.049, 3.997, 3.386], [5.705, 11.378, 13.476], [13.088, 7.784, 1.986], [5.015, 12.232, 3.632], [1.713, 2.884, 10.249], [7.834, 9.898, 6.123], [1.233, 5.296, 9.512], [7.353, 9.158, 1.879], [0.049, 5.567, 7.302], [11.691, 6.361, 5.149], [4.322, 12.751, 10.158], [7.15, 11.778, 4.743], [3.459, 2.52, 0.484], [7.741, 8.163, 10.972], [5.279, 5.281, 12.869], [12.255, 6.721, 8.59], [7.598, 2.257, 0.598], [8.988, 3.381, 4.87], [11.561, 7.876, 12.914], [0.203, 10.242, 4.247], [5.28, 1.795, 11.135], [12.673, 8.033, 10.653], [11.55, 1.608, 9.895], [3.506, 11.892, 5.581], [12.665, 3.747, 6.896], [14.199, 3.262, 1.178], [10.434, 4.279, 7.821], [4.541, 2.36, 4.27], [10.254, 12.645, 6.84], [3.441, 3.865, 2.618]], "Sb": [[7.02, 6.66, 0.197], [5.537, 0.432, 2.633], [2.881, 2.058, 6.333], [9.477, 11.778, 11.124], [1.488, 3.413, 13.15], [5.481, 7.233, 7.038], [0.069, 13.528, 6.246], [1.647, 8.075, 12.085]], "Te": [[9.882, 9.253, 9.765], [8.686, 1.008, 3.667], [11.766, 13.914, 5.102], [13.119, 0.95, 11.958], [7.947, 10.091, 13.444], [6.25, 3.91, 5.499], [2.039, 13.002, 8.925], [2.506, 4.868, 6.127], [7.849, 4.595, 1.881], [11.344, 13.03, 9.213], [3.258, 7.109, 9.57], [9.092, 2.498, 12.567], [10.304, 13.343, 0.243], [2.762, 9.66, 1.306], [11.897, 4.317, 0.495], [10.611, 7.664, 3.071], [13.722, 1.818, 8.232], [13.704, 10.717, 6.865], [4.721, 6.174, 2.878], [7.303, 7.761, 4.74], [3.264, 9.13, 5.572], [8.717, 11.463, 2.717], [2.868, 5.862, 13.786], [14.138, 10.226, 10.763], [6.215, 9.73, 8.172], [11.387, 4.74, 10.202], [13.51, 0.738, 1.584], [12.088, 3.839, 4.341], [9.268, 6.444, 12.607], [7.244, 5.859, 9.09], [4.293, 10.462, 11.443]]}}, "structure_relaxed_by_dft": {"cubic_cell_side_angstrom": 14.232, "positions_angstrom": {"As": [[10.208, 10.105, 6.504], [14.201, 6.227, 11.278], [8.065, 13.79, 5.688], [5.556, 2.972, 13.311], [5.227, 10.563, 1.685], [4.153, 3.229, 9.297], [9.392, 2.076, 6.928], [13.076, 6.339, 14.036], [13.906, 7.492, 5.495], [5.841, 13.862, 13.465], [11.467, 11.703, 12.69], [7.363, 0.995, 10.202], [6.087, 0.166, 6.984], [10.992, 9.805, 0.014], [6.652, 13.16, 9.084], [10.112, 6.492, 7.05], [0.931, 1.671, 4.766], [3.92, 0.069, 11.958], [13.279, 10.053, 0.994], [7.023, 2.452, 7.638], [12.593, 11.349, 3.009], [1.464, 12.409, 4.356], [0.56, 6.557, 3.323], [3.392, 0.156, 1.17]], "Ge": [[11.418, 1.373, 13.967], [4.96, 5.353, 10.26], [2.771, 7.771, 3.234], [10.705, 10.178, 4.037], [1.553, 10.237, 8.531], [8.158, 14.158, 12.317], [1.607, 0.23, 2.917], [1.243, 3.927, 3.47], [5.577, 11.449, 13.536], [13.098, 7.727, 1.802], [4.983, 12.123, 3.681], [1.782, 3.277, 10.156], [7.773, 9.834, 6.147], [1.317, 5.614, 9.338], [7.447, 9.163, 1.795], [14.11, 5.805, 7.354], [11.686, 6.419, 5.141], [4.409, 12.705, 10.199], [7.125, 11.735, 4.791], [3.44, 2.523, 0.35], [7.509, 8.086, 10.703], [5.088, 5.317, 12.788], [12.076, 6.666, 8.611], [7.666, 2.443, 1.135], [9.226, 3.313, 4.624], [11.374, 7.785, 12.873], [0.224, 10.188, 4.269], [5.21, 1.91, 11.06], [12.528, 7.999, 10.633], [11.722, 1.617, 9.947], [3.506, 11.718, 5.694], [12.825, 3.739, 6.917], [14.171, 3.252, 1.351], [10.515, 4.097, 7.731], [4.697, 2.221, 4.161], [10.042, 12.64, 6.848], [3.57, 3.742, 2.524]], "Sb": [[6.839, 6.737, 0.181], [5.686, 0.292, 2.57], [3.066, 2.033, 6.281], [9.245, 11.745, 11.096], [1.263, 3.445, 13.158], [5.262, 7.219, 6.881], [14.223, 13.541, 6.306], [1.234, 8.178, 12.505]], "Te": [[9.705, 9.281, 9.67], [9.431, 1.3, 2.847], [11.652, 13.927, 5.173], [13.189, 0.84, 11.995], [7.761, 10.121, 13.346], [6.433, 3.797, 5.331], [2.189, 12.898, 8.795], [2.572, 4.785, 5.984], [8.099, 4.968, 1.983], [11.163, 12.988, 9.212], [3.349, 7.298, 9.426], [9.043, 2.385, 12.94], [10.438, 13.168, 0.352], [2.838, 9.55, 1.269], [11.771, 4.279, 0.952], [10.648, 7.637, 3.002], [14.044, 1.984, 8.442], [13.635, 10.674, 6.857], [4.791, 6.07, 2.801], [7.292, 7.747, 4.717], [3.038, 8.942, 5.611], [8.736, 11.448, 2.759], [2.665, 5.883, 13.86], [13.961, 10.232, 10.723], [6.056, 9.68, 8.13], [11.24, 4.624, 10.191], [13.481, 0.726, 1.746], [12.181, 3.931, 4.338], [9.062, 6.44, 12.497], [7.222, 5.832, 8.994], [4.026, 10.517, 11.639]]}}, "run_times": ["melt and quench on a learned NEP in LAMMPS, and an anneal on PET-MAD-S 1.6, 6 runs (100 atoms): 1,301 to 1,464 s each on 4 vCPUs (AMD EPYC).", "r²SCAN+rVV10 relaxation in VASP, 6 runs (100 atoms): 488 to 1,061 s each on 16 vCPUs (AMD EPYC, Intel Xeon).", "r²SCAN response to a field in VASP, 2 runs (100 atoms): 2,484 to 2,853 s each on 16 vCPUs (AMD EPYC, Intel Xeon).", "r²SCAN+rVV10 force constants in VASP, 2 runs (100 atoms): 497 to 1,108 s each on 16 vCPUs (AMD EPYC).", "r²SCAN+rVV10 elastic constants in VASP, 6 runs (100 atoms): 685 to 943 s each on 16 vCPUs (AMD EPYC, Intel Xeon).", "HSE06 levels in VASP, 4 runs (100 atoms): 167 to 310 s each on 16 vCPUs (AMD EPYC).", "r²SCAN optical spectrum in VASP, 4 runs (100 atoms): 441 to 813 s each on 16 vCPUs (AMD EPYC, Intel Xeon).", "r²SCAN response to a field in VASP, with no result, 2 runs: 86 to 7,059 s each on 16 vCPUs (AMD EPYC)."]}